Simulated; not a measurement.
{"formula": "BaPb2Cl6", "space_group": "P-31m", "property": "relaxed structure and formation energy", "method": {"name": "r²SCAN+rVV10", "program": "dft"}, "notes": ["A learned potential took the relaxation's first steps, and DFT finished it. No distortion of lower symmetry was looked for, except any that an order of spins or orbitals brings, so the crystal may be unstable against one.", "The values with spin–orbit coupling rest on a further run, with no atom moved. All the others leave it out. In our tests on four compounds of Pb, formation energies lay 0.12 eV per atom below measured enthalpies on average without the coupling, and 0.03 below with it.", "The hull is built from a list of measured and predicted phases of these elements, in the same method. Most of those were relaxed by a learned potential and then loosely by DFT, which in a few left the potential's cell as it was.", "Without spin–orbit coupling, which lowers free atoms of Tl, Pb, Bi and Po, the cohesive energy is too high.", "The formation energy is relative to bcc Ba, fcc Pb and Cl₂ molecules.", "Our list of phases has no other structure of this formula, so none was compared.", "Without spin–orbit coupling, the gap in r²SCAN+rVV10 of a halide of Tl or Pb is typically about 10% too narrow.", "With spin–orbit coupling a gap in r²SCAN+rVV10 is usually too narrow, so it needn't be nearer the real one than the gap without."], "structure": {"cell": {"a": 7.39, "c": 6.478}, "sites": [["Ba", "1a", 0, 0, 0], ["Pb", "2d", "1/3", "2/3", 0.5], ["Cl", "6k", 0.3505, 0, 0.2532]], "relaxed_in": "r²SCAN+rVV10", "before_relaxation": {"source": "a calculated one from the Alexandria database", "space_group": "P-31m", "cell": {"a": 7.472, "c": 6.687}, "sites": [["Ba", "1a", 0, 0, 0], ["Pb", "2d", "1/3", "2/3", 0.5], ["Cl", "6k", 0.3466, 0, 0.2606]]}}, "values": {"formation_energy_eV_per_atom": -1.884, "energy_above_hull_meV_per_atom": 102, "cohesive_energy_eV_per_atom": 3.7, "band_gap_eV": 3.99, "gap_is_direct": true, "least_direct_gap_eV": 3.99, "density_g_per_cm3": 4.14, "volume_Å3_per_atom": 34.04, "magnetic_order": "none", "formation_energy_with_spin_orbit_eV_per_atom": -1.813, "band_gap_with_spin_orbit_eV": 3.35, "least_direct_gap_with_spin_orbit_eV": 3.35, "dimensions_of_bonding": 3, "is_polar": false, "nearest_neighbours_Å": {"Pb–Cl": 2.89, "Ba–Cl": 3.07}, "neighbours": {"Ba": "6 Cl at 3.07 Å [BaCl₆ octahedron, angles 86 to 94°]", "Pb": "6 Cl at 2.89 Å [PbCl₆ octahedron, angles 85 to 92°]", "Cl": "2 Pb at 2.89 Å and 1 Ba at 3.07 Å"}, "lowest_mixture_of_other_formulas": [{"formula": "PbCl2", "space_group": "Pnma", "share_of_atoms": 0.667, "formation_energy_eV_per_atom": -1.464, "structure_is_from": "the Materials Project"}, {"formula": "BaCl2", "space_group": "Pnma", "share_of_atoms": 0.333, "formation_energy_eV_per_atom": -3.03, "structure_is_from": "the Materials Project"}], "energy_above_that_mixture_meV_per_atom": 102}, "notes_on_the_results": {"notes": ["Through its 6 Cl, Ba shares corners with 12 Pb. Through its 6 Cl, Pb shares edges with 3 Pb, and corners with 6 Ba.", "The relaxed crystal is itself among the listed phases, one from Alexandria.", "No moments survive from a start with parallel spins.", "The band gap is direct, at A."], "on_the_method": {"known_error": "On compounds with a large volume per atom in our tests, it missed measured formation enthalpies by 0.06 eV per atom and volumes by 1.7% on average. Its competing phases and elements may have used any of our builds. Put on one zero, their energies agreed within 0.13 meV per atom in nine of ten, but about one magnetic run in fifty ended in another state."}}, "run_times": {"relaxation_and_ground_state": ["The learned potential PET-MAD, first guess at the structure, which DFT may not use (9 atoms): 9 s on 4 vCPUs (Intel Xeon).", "r²SCAN+rVV10 single point, 3 runs (9 atoms): from 6 s (3×3×3 k-mesh) to 10 s (150 k-points) on 4 vCPUs (Intel Xeon), summing to 25 s.", "r²SCAN+rVV10 relaxation (9 atoms, 36 k-points, 6 steps): 11 s on 4 vCPUs (Intel Xeon).", "r²SCAN+rVV10 single point with band energies, 3 runs (9 atoms, 36 k-points): from 9 s (bands at 11 k-points) to 12 s (bands at 48 k-points) on 4 vCPUs (Intel Xeon), summing to 30 s.", "r²SCAN+rVV10+SOC single point with band energies, 2 runs (9 atoms, 3×3×3 k-mesh): 3 s (bands at 9 k-points) and 8 s (with a search for the band edges over many further k-points) on 16 vCPUs.", "Together these used 7.9 vCPU-minutes."]}}